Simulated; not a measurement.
{"property": "binding energies and charge levels of a defect pair", "host": "zinc-blende ZnS", "formula": "ZnS", "space_group": "F-43m", "defect": "Al on a site of Zn next to Al on a site of Zn", "symbol": "Al_Zn–Al_Zn", "method": "The defects' values and the gaps are calculated by DFT, and not measured. The main ones are the hybrid HSE06's, with r²SCAN's beside them where those were obtained. The program is the DFT code, a plane-wave PAW code, at 420 eV, with one mean-value k-point in each supercell. In every functional the cell is held at r²SCAN's lattice, and the host's sites and the distances between them are r²SCAN's. At each charge r²SCAN relaxed many starts in the small cell (sites, bonds made or broken, spins and random moves), and the best of those in the main cell. HSE06 then relaxed the best few at the charges that might be stable, with further starts where a carrier might settle on one atom. Charged cells have Kumagai and Oba's correction (Phys. Rev. B 89, 195205), by our own code, with the static permittivity. Band edges are the perfect crystal's in the same functional, a hybrid's from a coarse mesh plus r²SCAN's change to a fine one, and they aren't shifted to the measured gap. As a check of the size, r²SCAN's lowest structures were relaxed again in the large cell. There is no spin–orbit coupling, dispersion term or vibrational energy. Each run's spin is collinear and fixed. Open shells with no net spin were tried only on dangling bonds in a covalent crystal, or where some moments had turned over by themselves. Holes on separate anions were mostly tried only with parallel spins, so their net spin is undecided.", "known_error": "Against 60 measured levels of pairs, most of them in Si and none a deep one in an oxide, this method's HSE06 missed by 0.09 eV on average and by at most 0.42, so close levels or spins may be in the wrong order, and 14 of the 60 came out metastable or at or beyond a band's edge. Against 18 measured binding energies HSE06 missed by 0.21 eV on average and by at most 0.74, nearly always binding too strongly. Other functionals' values weren't checked against measurements. Levels in wide-gap oxides and nitrides are probably less sure, since they move with the share of exact exchange. The large cell moved about 95% of r²SCAN's levels and bindings by 0.09 eV or less, though it tends to move a layered host's further. Searching 61 defects again, with three times the random moves, found a lower state in HSE06 for 5 of them, by 0.2 to 0.5 eV, and at 7 of 183 stable charges.", "definitions": "The two parts are nearest neighbours of their kinds of site, and an interstitial lies beside its partner or on an atom beside it. A binding energy is the separate parts' energy less the pair's, so it's positive where they attract. At a fixed charge the parts share it in the cheapest way that their counted states allow, which may leave a hole (h⁺) or an electron (e⁻) to the crystal. At a given Fermi level each has its own stable charge, and electrons come and go at that level. A neutral defect is the lowest of its neutral state and its charged ones with their carriers given to the crystal, at the band's edge or self-trapped. Each charge has the lowest sites, shape and spin that were found for it, so a level may join states on unlike sites. Levels are thermodynamic. Stable charges, structures and unlabelled values are HSE06's. A level at or just beyond an edge is of a localised state, and may lie inside the real gap, above all where HSE06's is too narrow. Another functional's values are for the same charges, from its own valence band, and may lie outside its own gap. They're left out where no such state was obtained in it, or its lowest isn't counted. A state isn't counted if a carrier has over 30% of its weight spread on the far half of the atoms, so shallow, hydrogen-like levels are missing, and such a donor or acceptor shows as charged across the gap. Nor is one in which the host breaks down at an extreme charge, by joining its anions with more holes than the parts bring or by further atoms leaving their sites, though most that have a milder charge's shape do count, as do most pairs with v_O at +2. Such states weren't searched in full. A state's energy is its cell's less the perfect cell's, with its electrons exchanged at the valence band's top and no reservoir for its atoms. Its nearest atoms are in Å from its middle. An atom's moment is the spin in its share of the cell, which can be a neighbour's dangling bond's. A small v is a vacancy.", "notes_with_values_in_HSE06_unless_they_name_another_method": [], "band_gap_eV": {"HSE06": 3.37, "r2SCAN": 2.7}, "binding_energies": {"at_fixed_charge": [{"reaction": "Al_Zn(+1) + Al_Zn(+1) → Al_Zn–Al_Zn(+2)", "binding_eV": {"HSE06": -0.48, "r2SCAN": -0.46, "r2SCAN_in_the_large_cell": -0.46}}, {"reaction": "Al_Zn(+1) + Al_Zn(+1) + 2 e⁻ → Al_Zn–Al_Zn(0)", "binding_eV": {"HSE06": 0.24}}], "by_fermi_level_in_HSE06": [{"fermi_level": "the valence band's top", "reaction": "Al_Zn(+1) + Al_Zn(+1) → Al_Zn–Al_Zn(+2)", "binding_eV": {"HSE06": -0.48}}, {"fermi_level": "mid-gap", "reaction": "Al_Zn(+1) + Al_Zn(+1) → Al_Zn–Al_Zn(+2)", "binding_eV": {"HSE06": -0.48}}, {"fermi_level": "the conduction band's bottom", "reaction": "Al_Zn(+1) + Al_Zn(+1) + 2 e⁻ → Al_Zn–Al_Zn(0)", "binding_eV": {"HSE06": 0.24}}], "between_neutral_defects_in_HSE06": {"binding_eV": {"HSE06": 0.24}, "with_their_carriers_in_the_crystal": ["Al_Zn(+1)"]}, "further_apart_in_r2SCAN": {"charge": 2, "about": "Some pairings beyond nearest neighbours, on the nearest pair's kinds of site, each relaxed once at its spin, with no search. A negative energy means that it's bound more strongly.", "pairings": [{"sites_apart_Å": 5.39, "energy_above_the_nearest_pair_eV": {"r2SCAN": -0.16}}]}}, "stable_charges_in_HSE06": [2, 0], "charge_transition_levels": [{"transition": "(+2/0)", "above_valence_band_eV": {"HSE06": 3.02, "r2SCAN": 2.52, "r2SCAN_in_the_large_cell": 2.52}, "below_conduction_band_in_HSE06_eV": 0.36}], "levels_of_metastable_charges_between": [{"transition": "(+2/+1)", "above_valence_band_eV": {"HSE06": 3.24, "r2SCAN": 2.71}, "below_conduction_band_in_HSE06_eV": 0.13}, {"transition": "(+1/0)", "above_valence_band_eV": {"HSE06": 2.79, "r2SCAN": 2.33}, "below_conduction_band_in_HSE06_eV": 0.58}], "parts_alone": {"Al_Zn": {"stable_charges_in_HSE06": [1], "charge_transition_levels": []}}, "states": [{"method": "HSE06", "charge": 2, "stable_for_fermi_levels_eV": [0.0, 3.02], "net_spin_μB": 0, "structure": "One Al lies on a 4-fold site of Zn, with 4 S at 2.26 to 2.32 Å. One Al lies on a 4-fold site of Zn, with 4 S at 2.26 to 2.31 Å. Those two atoms are 3.83 Å apart.", "energy_eV": {"HSE06": 5558.137}, "of_which_Kumagai_Oba_correction_eV": 0.534, "nearest_atoms": ["Al -1.35 0.00 1.35", "Al 1.35 0.00 -1.35", "S -2.66 1.28 0.03", "S -2.64 -1.34 2.64", "S 2.66 1.28 -0.04", "S -0.03 1.28 2.66", "S 2.64 -1.34 -2.64", "S 0.03 1.28 -2.66", "S 0.00 -1.30 0.00"]}, {"method": "HSE06", "charge": 1, "stable_for_fermi_levels_eV": null, "net_spin_μB": 1, "structure": "One Al lies 0.37 Å from a 4-fold site of Zn, with 4 S at 2.28 to 2.42 Å. One Al lies 0.37 Å from a 4-fold site of Zn, with 4 S at 2.28 to 2.42 Å. Those two atoms are 3.14 Å apart. Its largest moments, in μB, are 0.24 on Al, 0.24 on Al and 0.11 on S.", "energy_eV": {"HSE06": 5561.381}, "of_which_Kumagai_Oba_correction_eV": 0.129}, {"method": "HSE06", "charge": 0, "stable_for_fermi_levels_eV": [3.02, 3.37], "net_spin_μB": 0, "structure": "One Al lies 0.74 Å from a 4-fold site of Zn, with 4 S at 2.31 to 2.78 Å and 1 Al at 2.56 Å. One Al lies 0.69 Å from a 4-fold site of Zn, with 4 S at 2.31 to 2.72 Å and 1 Al at 2.56 Å. Those two atoms are 2.56 Å apart.", "energy_eV": {"HSE06": 5564.171}, "of_which_Kumagai_Oba_correction_eV": 0, "nearest_atoms": ["Al 0.90 0.90 -0.01", "Al -0.90 -0.90 0.01", "S 0.02 2.79 -1.01", "S 2.79 0.02 -1.01", "S 0.01 -2.76 -1.02", "S -2.76 0.01 -1.02", "S 0.02 0.02 2.01", "S -2.50 -2.50 1.53", "S 2.54 2.54 1.54", "Zn 1.34 -1.31 -2.32", "Zn -1.31 1.34 -2.32"], "next_state_found": {"method": "HSE06", "higher_by_eV": {"HSE06": 0.04}, "net_spin_μB": 0, "structure": "One Al lies 0.53 Å from a 4-fold site of Zn, with 4 S at 2.30 to 2.57 Å, 1 Zn at 2.62 Å and 1 Al at 2.88 Å. One Al lies 0.53 Å from a 4-fold site of Zn, with 4 S at 2.30 to 2.57 Å, 1 Zn at 2.62 Å and 1 Al at 2.88 Å. Those two atoms are 2.88 Å apart. Of the host's other atoms, these have drawn apart: Zn–S from 2.33 to 3.09 Å."}}], "search": {"charges_tried": [-2, -1, 0, 1, 2, 3, 4], "r2SCAN_relaxations_in_the_small_cell": 292, "r2SCAN_relaxations_in_the_main_cell": 34, "HSE06_relaxations": 8}, "host_crystal": {"lattice": "relaxed in r²SCAN", "primitive_cell_Å": ["2.6945 -2.6945 0.0000", "-2.6945 0.0000 -2.6945", "2.6945 2.6945 0.0000"], "atoms_Å": ["Zn 0.0000 0.0000 0.0000", "S 1.3472 -1.3472 -1.3472"], "static_permittivity_in_r2SCAN_xx_yy_zz": [8.5, 8.5, 8.5], "supercells": {"small": {"atoms": 64, "nearest_image_Å": 10.8}, "main": {"atoms": 216, "nearest_image_Å": 16.2, "matrix": [[-3, 0, 3], [-3, 0, -3], [-3, -6, -3]], "k_point": [0.23, -0.23, -0.25]}, "large": {"atoms": 512, "nearest_image_Å": 21.6}}}, "run_times": ["search of many r²SCAN relaxations, four at a time, in the small cell, 9 runs (64 atoms): 583 to 1,798 s each on 16 vCPUs (AMD EPYC, Intel Xeon).", "r²SCAN relaxation, in the main cell, 36 runs: 4 to 11 s each on one H100.", "HSE06 band edges, in the primitive cell (2 atoms): 10 s on 32 vCPUs (AMD EPYC).", "r²SCAN band edges, in the primitive cell, 2 runs (2 atoms): 5 to 21 s each on 32 vCPUs (AMD EPYC).", "HSE06 relaxation, in the main cell, 9 runs: 10 to 28 s each on one H100.", "r²SCAN relaxation, in the large cell, 3 runs: 10 to 15 s each on one H100."]}